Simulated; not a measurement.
{"formula": "Cs4Y3NpS8", "space_group": "R-3m", "property": "relaxed structure and formation energy", "method": {"name": "r²SCAN+rVV10", "program": "dft", "known_error": "On compounds of Pa to Cm in our tests, with or without rVV10, it missed over 50 measured formation enthalpies by 0.07 to 0.08 eV per atom and 147 volumes by 2.2% on average."}, "notes": ["A learned potential took the relaxation's first steps, and DFT finished it. No distortion of lower symmetry was looked for, except any that an order of spins or orbitals brings, so the crystal may be unstable against one.", "The hull is built from a list of measured and predicted phases of these elements, in the same method. Most of those were relaxed by a learned potential and then loosely by DFT, which in a few left the potential's cell as it was.", "In our tests the cohesive energies of 22 transition metals missed by 0.4 eV per atom on average, and a compound carries its elements' errors in proportion.", "In our tests the cohesive energies of Th to Cm missed by up to 1 eV per atom.", "A label such as Cs1 counts that element's sites, in the structure's order.", "The formation energy is relative to bcc Cs, hcp Y (ferromagnetic in r²SCAN+rVV10, unlike the real metal; the moments lower that metal by about 40 meV per Y atom), α-Np and orthorhombic S₈.", "Our list of phases has no other structure of this formula, so none was compared.", "A partly filled 5f shell has several states in r²SCAN, and a calculation can end in one that is up to 0.1 eV per atom above the lowest, with another gap and another ranking of the magnetic orders.", "The moments on neptunium are the spins alone, without the orbital moment, which opposes the spin and is usually as large or larger. The real moments on neptunium, and their order, may be quite different, or they may vanish.", "Neptunium has no stable isotope, so this crystal is radioactive.", "Whether the band gap is direct is left open, since the calculated cell, of 32 atoms, is nearly 8 copies of a smaller one, whose bands it folds together. r²SCAN puts the filled 5f levels of neptunium too high and the empty ones too low, so the real gap may be much wider than r²SCAN's.", "r²SCAN+rVV10 can choose the wrong magnetic order, or give one to a crystal that really has none."], "caution": "Some of these results are doubtful; see the notes after them.", "values": {"formation_energy_eV_per_atom": -2.113, "energy_above_hull_meV_per_atom": 5, "cohesive_energy_eV_per_atom": 4.97, "band_gap_eV": 0.84, "density_g_per_cm3": 4.61, "volume_Å3_per_atom": 29.1, "magnetic_order": "antiferromagnetic", "kind_of_order_is_decided_in_this_method": false, "net_moment_μB_per_formula_unit": 0.0, "dimensions_of_bonding": 3, "is_polar": false, "nearest_neighbours_Å": {"Y–S": 2.77, "Np–S": 2.82, "Cs–S": 3.44}, "neighbours": {"Cs1": "6 S at 3.44 Å", "Cs2": "6 S (2 at 3.47 and 4 at 3.48 Å)", "Y": "6 S (4 at 2.77 and 2 at 2.78 Å) [YS₆ octahedron, angles 85 to 95°]", "Np": "6 S at 2.82 Å [NpS₆ octahedron, angles 85 to 95°]", "S1": "3 Y at 2.78 Å and 3 Cs at 3.47 Å", "S2": "2 Y at 2.77 Å, 1 Np at 2.82 Å and 3 Cs (1 at 3.44 and 2 at 3.48 Å)"}, "lowest_mixture_of_other_formulas": [{"formula": "CsYS2", "space_group": "P6_3/mmc", "share_of_atoms": 0.75, "formation_energy_eV_per_atom": -2.181, "structure_is_by_analogy": true}, {"formula": "CsNpS2", "space_group": "P6_3/mmc", "share_of_atoms": 0.25, "formation_energy_eV_per_atom": -1.926, "structure_is_from": "Alexandria"}], "energy_above_that_mixture_meV_per_atom": 5}, "structure": {"cell": {"a": 8.189, "c": 24.051}, "sites": [["Cs", "3a", 0, 0, 0], ["Cs", "9e", 0.5, 0, 0], ["Y", "9d", 0.5, 0, 0.5], ["Np", "3b", 0, 0, 0.5], ["S", "6c", 0, 0, 0.2276], ["S", "18h", 0.1638, 0.8362, 0.1054]], "relaxed_in": "r²SCAN+rVV10", "before_relaxation": {"source": "a calculated one from the Alexandria database", "space_group": "R-3m", "cell": {"a": 8.26, "c": 24.193}, "sites": [["Cs", "3a", 0, 0, 0], ["Cs", "9e", 0.5, 0, 0], ["Y", "9d", 0.5, 0, 0.5], ["Np", "3b", 0, 0, 0.5], ["S", "6c", 0, 0, 0.2273], ["S", "18h", 0.1655, 0.8345, 0.1061]]}}, "notes_on_the_results": {"notes": ["Through its 6 S, Y shares edges with 4 Y and 2 Np. Through its 6 S, Np shares edges with 6 Y. That count leaves out Cs.", "The magnetic order is undecided, since the lowest states are too close to rank with confidence.", "The gap depends on the order: in r²SCAN+rVV10 and on the same k-points, another state, with a net moment of 4.0 μB per formula unit, has a gap that is 0.12 eV narrower.", "Its bands and formation energy have no values with spin–orbit coupling, since the further runs for that didn't find the crystal's gap again, even without the coupling. In r²SCAN+rVV10 their gaps are 0.63 eV with it and 0.42 eV without it, on their own k-mesh."]}, "run_times": {"relaxation_and_ground_state": ["The learned potential PET-OMat, first guess at the structure, which DFT may not use (16 atoms): 8 s on 4 vCPUs (AMD EPYC).", "r²SCAN+rVV10 single point, 4 runs (16 atoms, spin-polarised): from 94 s (25 k-points, light settings) to 3.0 min (25 k-points) on 4 vCPUs (Intel Xeon), summing to 8.3 min.", "r²SCAN+rVV10 single point, 8 runs (spin-polarised): from 37 s (16 atoms, 4×4×4 k-mesh, light settings) to 39 min (64 atoms, 16 k-points, light settings) on 16 vCPUs (Intel Xeon), summing to 69 min.", "r²SCAN+rVV10 relaxation (16 atoms, 50 k-points, spin-polarised, 5 steps): 3.0 min on 16 vCPUs (Intel Xeon).", "r²SCAN+rVV10 single point with band energies, 3 runs (32 atoms, spin-polarised): from 3.0 min (18 k-points, bands at 12 k-points) to 27 min (54 k-points, bands at 72 k-points) on 16 vCPUs (Intel Xeon), summing to 55 min.", "r²SCAN+rVV10+SOC single point with band energies (32 atoms, 18 k-points, bands at 12 k-points): 1.8 h on 16 vCPUs (Intel Xeon).", "Together these used 63 vCPU-hours."]}}